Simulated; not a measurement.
{"formula": "K2Zn2Si8O19", "space_group": "C2", "property": "phonon spectrum", "method": {"name": "harmonic phonons by finite displacements in r²SCAN", "program": "The DFT code for the forces and phonopy 4.13 for the dynamical matrices, with our own scripts for the force constants, their interpolation and the sums", "known_error": "In our tests of r²SCAN on insulators without moments, the highest optical frequency at Γ, without any longitudinal shift, was typically 1.3% from the measured one (91 crystals) and the entropy at 298 K 1.2% (62), with nine in ten within about 6 and 4%, but one soft polar mode was 30% too low. Those tests had phonopy's usual interpolation, and not this one, which hasn't been tested against measurement. It's least sure for the softest sound waves, which it can make too stiff or too soft, and so for the displacements, above all in layers, chains or molecules."}, "notes": ["The force constants are from frozen waves at 6 distinct wavevectors, on a superlattice that is at least 10 Å across.", "The LO–TO splitting is from Born charges and ε∞ found by perturbation theory with r²SCAN.", "The optical frequencies at Γ are without the shift of the longitudinal modes.", "The sums over the modes are given whether or not the crystal survives to each temperature, and leave out anharmonicity and thermal expansion.", "An instability between the calculated wavevectors could be missed, as could a weak one to a uniform strain.", "The Debye temperature is that of a Debye spectrum with the same mean frequency, and can lie far from the usual one, which rests on the sound waves.", "Wavevectors q are in the reciprocal axes of the conventional cell.", "The remaining notes are on the crystal's structure and ground state.", "The gap in r²SCAN is typically 20 to 30% too narrow, by our tests."], "values": {"has_imaginary_modes": false, "highest_frequency_cm-1": 1231, "optical_frequencies_at_gamma_cm-1": [52, 67, 70, 71, 85, 95, 104, 106, 113, 119, 122, 123, 128, 138, 139, 144, 146, 157, 162, 171, 175, 190, 195, 203, 204, 223, 231, 249, 255, 262, 275, 279, 303, 305, 315, 318, 338, 353, 365, 371, 377, 399, 402, 407, 415, 420, 422, 431, 436, 443, 468, 476, 478, 500, 510, 512, 523, 529, 552, 562, 635, 645, 664, 671, 703, 730, 756, 778, 780, 792, 806, 894, 939, 999, 1005, 1006, 1040, 1046, 1063, 1068, 1069, 1084, 1086, 1105, 1141, 1141, 1167, 1181, 1188, 1193], "highest_longitudinal_frequency_at_gamma_cm-1": 1231, "frequencies_at_zone_boundary_cm-1": {"q = (0, 0, 1/2)": [40, 43, 43, 48, 52, 70, 80, 96, 98, 102, 106, 111, 113, 120, 120, 127, 135, 140, 141, 149, 156, 168, 173, 174, 183, 190, 195, 219, 230, 230, 251, 266, 267, 278, 282, 288, 290, 312, 330, 346, 353, 360, 380, 384, 389, 401, 407, 409, 424, 428, 430, 436, 464, 472, 480, 487, 504, 506, 514, 528, 529, 562, 564, 633, 654, 655, 686, 692, 741, 749, 778, 781, 794, 805, 896, 940, 1001, 1006, 1024, 1046, 1056, 1066, 1068, 1071, 1085, 1086, 1136, 1143, 1158, 1167, 1181, 1188, 1230], "q = (1/2, 1/2, 1/2)": [44, 60, 69, 74, 83, 91, 94, 99, 103, 109, 114, 114, 121, 125, 131, 133, 136, 141, 150, 170, 172, 175, 182, 190, 190, 207, 218, 224, 241, 249, 260, 264, 273, 279, 291, 301, 311, 312, 324, 334, 337, 344, 348, 374, 383, 385, 396, 407, 410, 426, 439, 452, 455, 458, 460, 480, 490, 519, 529, 540, 552, 558, 575, 598, 617, 656, 698, 709, 733, 748, 765, 783, 804, 819, 901, 927, 996, 1018, 1029, 1053, 1058, 1063, 1066, 1072, 1078, 1095, 1100, 1155, 1158, 1182, 1186, 1188, 1215], "q = (1/2, 1/2, 0)": [45, 60, 72, 75, 85, 88, 94, 100, 104, 109, 111, 118, 120, 126, 131, 132, 138, 143, 144, 167, 171, 175, 186, 189, 201, 208, 218, 223, 241, 244, 256, 262, 272, 280, 291, 301, 308, 322, 326, 331, 341, 343, 354, 361, 377, 388, 396, 408, 414, 428, 438, 447, 453, 460, 469, 477, 492, 518, 528, 538, 557, 563, 567, 596, 617, 665, 693, 706, 728, 754, 765, 784, 805, 819, 901, 927, 996, 1020, 1027, 1052, 1060, 1063, 1067, 1071, 1078, 1094, 1100, 1155, 1158, 1182, 1186, 1188, 1215], "q = (1, 0, 1/2)": [54, 56, 67, 69, 69, 72, 89, 92, 99, 101, 109, 112, 117, 126, 127, 130, 135, 141, 152, 154, 159, 160, 174, 180, 191, 198, 226, 228, 230, 232, 234, 249, 257, 261, 268, 291, 291, 300, 326, 328, 354, 362, 370, 380, 386, 406, 414, 415, 428, 430, 444, 456, 463, 466, 474, 476, 491, 521, 526, 530, 537, 560, 573, 602, 632, 653, 693, 726, 744, 755, 756, 783, 792, 803, 927, 929, 994, 1005, 1012, 1037, 1051, 1063, 1068, 1084, 1087, 1103, 1126, 1148, 1167, 1167, 1188, 1194, 1207], "q = (1, 0, 0)": [58, 61, 66, 72, 74, 90, 91, 95, 97, 100, 108, 114, 117, 120, 121, 130, 132, 139, 142, 153, 160, 165, 172, 175, 196, 202, 217, 222, 234, 236, 242, 246, 253, 259, 272, 290, 303, 304, 309, 333, 360, 364, 371, 371, 383, 412, 414, 416, 419, 430, 445, 460, 460, 467, 469, 478, 496, 516, 526, 530, 549, 560, 572, 594, 631, 661, 700, 709, 745, 755, 763, 783, 792, 803, 929, 929, 994, 1002, 1012, 1043, 1043, 1062, 1067, 1082, 1088, 1105, 1129, 1148, 1165, 1168, 1188, 1191, 1210]}, "dispersion_cm-1": {"(ζ, 0, 0)": {"ζ = 0": [0, 0, 0, 52, 67, 70, 72, 85, 97, 104, 109, 113, 122, 122, 123, 128, 138, "…", 1158, 1168, 1181, 1188, 1212], "ζ = 1/2*": [42, 47, 57, 60, 64, 72, 88, 91, 97, 101, 112, 112, 113, 121, 124, "…", 1166, 1170, 1181, 1188, 1210], "ζ = 1": [58, 61, 66, 72, 74, 90, 91, 95, 97, 100, 108, 114, 117, 120, 121, "…", 1165, 1168, 1188, 1191, 1210]}, "(0, ζ, 0)": {"ζ = 0": [0, 0, 0, 52, 69, 71, 72, 86, 95, 105, 107, 113, 119, 122, 123, 133, 138, "…", 1163, 1167, 1186, 1193, 1202], "ζ = 1/2*": [58, 60, 74, 74, 85, 89, 93, 104, 109, 111, 113, 114, 117, 124, 133, "…", 1157, 1183, 1184, 1189, 1214], "ζ = 1": [58, 61, 66, 72, 74, 90, 91, 95, 97, 100, 108, 114, 117, 120, 121, "…", 1165, 1168, 1188, 1191, 1210]}, "(0, 0, ζ)": {"ζ = 0": [0, 0, 0, 52, 67, 70, 72, 85, 95, 104, 107, 113, 119, 122, 126, 128, 138, "…", 1158, 1167, 1181, 1188, 1230], "ζ = 1/4*": [23, 24, 45, 52, 62, 63, 76, 85, 97, 103, 104, 114, 115, 120, 125, "…", 1158, 1167, 1181, 1188, 1230], "ζ = 1/2": [40, 43, 43, 48, 52, 69, 80, 96, 98, 102, 106, 111, 113, 119, 120, "…", 1158, 1167, 1181, 1188, 1230]}}, "density_of_states": {"bin_width_cm-1": 100, "percent_of_modes": [9, 18, 12, 10, 12, 7, 4, 6, 2, 3, 9, 7, 1]}, "mean_frequency_cm-1": 493, "mean_frequency_by_element_cm-1": {"K": 118, "Zn": 191, "Si": 604, "O": 518}, "debye_temperature_of_the_mean_frequency_K": 946, "widest_gap_cm-1": 75, "branch_groups": [{"branches": 63, "range_cm-1": [0, 575], "kinetic_energy_percent": {"O": 63, "Si": 18}}, {"branches": 11, "range_cm-1": [588, 819], "kinetic_energy_percent": {"Si": 72, "O": 28}}, {"branches": 2, "range_cm-1": [894, 940], "kinetic_energy_percent": {"O": 66, "Si": 34}}, {"branches": 3, "range_cm-1": [994, 1029], "kinetic_energy_percent": {"O": 67, "Si": 32}}, {"branches": 14, "range_cm-1": [1037, 1231], "kinetic_energy_percent": {"O": 77, "Si": 23}}], "zero_point_energy_meV_per_atom": 91.7, "vibrational_free_energy_meV_per_atom": {"50 K": 92, "100 K": 90, "200 K": 81, "298 K": 66, "600 K": -10, "1000 K": -163}, "vibrational_entropy_J_per_K_mol_atoms": {"50 K": 1.5, "100 K": 4.9, "200 K": 11.6, "298 K": 17.4, "600 K": 30.7, "1000 K": 42.2}, "isochoric_heat_capacity_J_per_K_mol_atoms": {"50 K": 3.1, "100 K": 7.1, "200 K": 12.6, "298 K": 16.2, "600 K": 21.4, "1000 K": 23.5}, "isochoric_specific_heat_at_298_K_J_per_g_K": 0.68, "mean_on_site_force_constant_N_per_m": {"K": 36, "Zn": 197, "Si": 776, "O": 376}, "rms_displacement_along_one_axis_at_298_K_Å": {"K": 0.131, "Zn": 0.089, "Si": 0.079, "O": 0.116}, "rms_displacement_along_one_axis_at_0_K_Å": {"K": 0.063, "Zn": 0.043, "Si": 0.043, "O": 0.063}, "rms_displacement_by_axis_at_298_K_Å": {"K": {"a": 0.141, "b": 0.132, "c": 0.12}, "Zn": {"a": 0.089, "b": 0.09, "c": 0.085}, "Si": {"a": 0.077, "b": 0.083, "c": 0.079}, "O": {"a": 0.113, "b": 0.116, "c": 0.117}}}, "structure": {"cell": {"a": 13.776, "b": 5.075, "c": 12.457, "beta": 107.15}, "sites": [["K", "4c", 0.123, 0, 0.1475], ["Zn", "4c", 0.1997, 0.037, 0.9115], ["Si", "4c", 0.0029, 0.6689, 0.6667], ["Si", "4c", 0.073, 0.5286, 0.9246], ["Si", "4c", 0.1255, 0.18, 0.4263], ["Si", "4c", 0.2051, 0.9453, 0.6601], ["O", "2a", 0, 0.6294, 0], ["O", "4c", 0.0138, 0.6412, 0.7988], ["O", "4c", 0.0345, 0.3933, 0.3963], ["O", "4c", 0.0822, 0.8937, 0.3789], ["O", "4c", 0.0824, 0.2159, 0.9288], ["O", "4c", 0.1075, 0.7524, 0.6447], ["O", "4c", 0.1771, 0.1647, 0.5601], ["O", "4c", 0.1821, 0.6781, 0.9661], ["O", "4c", 0.2061, 0.2558, 0.3603], ["O", "4c", 0.244, 0.072, 0.7816]], "relaxed_in": "r²SCAN", "starting_structure": "a calculated one from the Materials Project"}, "ground_state": {"method": "r²SCAN", "program": "dft", "energy_above_hull_meV_per_atom": 0, "magnetic_order": "none"}, "notes_on_the_results": {"notes": ["For the interpolation, each force constant, apart from the dipoles' part, which is summed by Ewald's method, is shared among its pair's periodic images, with weights that fall as the seventh power of their distance, and the shares are then adjusted to meet Born and Huang's conditions of rotational invariance and zero stress. That leaves the modes at the superlattice's own wavevectors as they were calculated.", "The zone's boundary is listed only where a wave doubles the cell. The softest mode there has 38% of its kinetic energy on O, 27% on Zn, 19% on Si and 17% on K, and moves the atoms mostly along a. O moves furthest.", "The dispersion's lines are in the reciprocal axes of the conventional cell, and run from Γ up to the wave that doubles the primitive cell. A point with * is interpolated, which is least sure for the lowest branches, and can make a real mode imaginary, or an imaginary one real. At ζ = 0 the longitudinal modes have their shift for that direction. Only the lowest and the highest modes are listed, and … stands for the rest."]}, "run_times": {"this_property": ["r²SCAN single point (31 atoms, 40 k-points): 50 s on 4 vCPUs (AMD EPYC).", "r²SCAN single point, 421 runs: from 9 s (31 atoms, 40 k-points) to 29 s (62 atoms, 20 k-points) on 16 vCPUs, summing to 2.2 h.", "r²SCAN DFPT permittivity and Born charges with their ground state (31 atoms, 30 k-points, further k-points of its own for the field's response): 21 s on 16 vCPUs (AMD EPYC).", "phonopy, phonon spectrum and thermal properties from given force constants (31 atoms): 13 s on 4 vCPUs (AMD EPYC).", "phonopy, phonon spectrum and thermal properties from given force constants (31 atoms): 2.2 min on 1 vCPU (Intel Xeon).", "phonopy, phonon density of states from given force constants (31 atoms): 43 s on 1 vCPU (Intel Xeon).", "phonopy, phonon dispersion from given force constants (31 atoms): 2 s on 1 vCPU (Intel Xeon).", "Together these used 35 vCPU-hours."]}}